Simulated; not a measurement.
{"formula": "LiBiHg2S4", "space_group": "I-42m", "property": "orbital make-up of the electronic states", "method": {"name": "r²SCAN+rVV10, with Löwdin's projections of the states", "program": "our DFT code", "known_error": "In our tests on 61 crystals, our DFT code and VASP agreed within 0.05 eV on a centre and 1 point on a share nine times in ten, but another choice of orbitals often changes a share by 10 to 60% of itself, and typically moves a centre by 0.1 eV, or by 0.3 for an early metal's d and 0.7 for a metal's p."}, "notes": ["Our DFT code projects the states on free atoms' orbitals, made orthogonal by Löwdin's method, and our own script averages over energy, so counts and shares are approximate.", "A shell's centre is the mean energy of the middle 80% of its filled states, over all its element's atoms, and its marks are the means around their 10% and 90% points. Its count includes its share of the bonds, so a formally empty shell has one too.", "Energies are from the valence-band top, and states are counted down to −17 eV. A shell may have gaps between its marks, so its centre is a mean and needn't be a level. Weight in a distant band can pull a mark far out, and the centre too.", "The shares of the highest filled and the lowest empty state are means over any states that are degenerate with them. Those within 0.3 eV can differ, since a flatter band nearby can outweigh that state.", "These states are calculated without spin–orbit coupling, which would split Bi 6p and Hg 5d.", "The remaining notes are on the crystal's structure and ground state.", "Without spin–orbit coupling, the gap in r²SCAN+rVV10 of a compound of Pb, Bi or Po can be far wider than the real one, as it is in PbTe and Bi₂Te₃.", "With spin–orbit coupling a gap in r²SCAN+rVV10 is usually too narrow, so it needn't be nearer the real one than the gap without."], "caution": "Some of these results are doubtful; see the notes after them.", "structure": {"cell": {"a": 5.893, "c": 11.809}, "sites": [["Li", "2a", 0, 0, 0], ["Bi", "2b", 0, 0, 0.5], ["Hg", "4d", 0, 0.5, 0.25], ["S", "8i", 0.2286, 0.2286, 0.125]], "relaxed_in": "r²SCAN+rVV10", "starting_structure": "a calculated one from the Alexandria database"}, "values": {"filled_shells": {"Bi 6s": {"electrons_per_atom": 2.0, "centre_eV": -10.43, "lower_mark_eV": -13.7, "upper_mark_eV": -2.9}, "Bi 6p": {"electrons_per_atom": 2.2, "centre_eV": null, "lower_mark_eV": null, "upper_mark_eV": -2.4}, "Hg 5d": {"electrons_per_atom": 9.9, "centre_eV": -6.66, "lower_mark_eV": -7.0, "upper_mark_eV": -5.1}, "S 3p": {"electrons_per_atom": 4.9, "centre_eV": -2.59, "lower_mark_eV": -5.8, "upper_mark_eV": -0.8}}, "shares_within_0.3_eV_of_the_valence_band_top_percent": {"S 3p": 83, "Bi 6s": 11, "Hg 5d": 3, "Bi 6p": 1, "the rest": 2}, "shares_within_0.3_eV_of_the_conduction_band_bottom_percent": {"S 3p": 26, "Bi 6p": 17, "Bi 6s": 1, "the rest": 56}, "shares_of_the_highest_filled_state_percent": {"S 3p": 84, "Bi 6s": 12, "Hg 5d": 3, "the rest": 1}, "shares_of_the_lowest_empty_state_percent": {"Bi 6p": 22, "S 3p": 20, "the rest": 58}}, "ground_state": {"method": "r²SCAN+rVV10", "program": "our DFT code", "energy_above_hull_meV_per_atom": 108, "magnetic_order": "none"}, "notes_on_the_results": {"notes": ["Part of Bi 6p lies far down, among the s bands, which pull its lower mark down to −11.6 eV, and can pull its centre too, which comes out at −4.30 eV, so neither is given as a value.", "The rest of the states lies in shells that aren't named, such as most elements' outer s, or in no orbital, as between the atoms. At the conduction-band bottom it is so large that the named shells are a poor description. Most metals' empty p shells aren't projected on, so their neighbours' counts and shares take in part of that weight."]}, "run_times": {"this_property": ["Our DFT code, r²SCAN+rVV10 single point with density of states (8 atoms, 5×5×5 k-mesh, 11×11×11 k-mesh for the density of states): 62 s on 16 vCPUs (Intel Xeon)."]}}